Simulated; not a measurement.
{"formula": "CoCr2SeS3", "space_group": "Imm2", "property": "magnetic ordering temperature, exchange couplings and magnons", "method": {"name": "r²SCAN linear response, with a classical Monte Carlo", "program": "The DFT code and UppASD 6.0.2"}, "notes": ["The spins are turned slightly, with all the electrons free to relax, and the energy is mapped on E = −Σ J e·e over pairs of unit vectors, so a positive J favours parallel spins.", "In a ferrimagnet the Curie–Weiss temperature describes only the susceptibility far above the transition, and says little about the transition itself.", "The Curie–Weiss temperature is much rougher than an ordering temperature, and can have the wrong sign where couplings compete.", "A coupling's neighbours are the number of such pairs that an atom of its first site has, on average.", "With the same couplings, quantum spins S would have mean-field and Curie–Weiss temperatures (S + 1)/S times as large as these classical ones.", "An element's sites are numbered as they come in the structure.", "The remaining notes are on the crystal's structure and ground state.", "r²SCAN's large moments can open a gap in a chalcogenide or pnictide of Fe, Co or Ni that is really a metal, as FeSe is, though a real gap may also be over twice as wide.", "r²SCAN can choose the wrong magnetic order, or give one to a crystal that really has none."], "values": {"curie_temperature_K": 188, "mean_field_temperature_K": 264, "curie_weiss_temperature_K": -141, "model_keeps_the_order": true, "magnon_bandwidth_meV": 71, "spin_wave_stiffness_meV_Å2": 256, "exchange_stiffness_pJ_per_m": 2.4, "mean_spins_with_what_they_induce_μB": {"Co1": 2.72, "Co2": 2.75, "Cr1": 2.88, "Cr2": 2.86}, "chief_couplings": [{"pair": "Cr2–Cr2", "distance_Å": 3.44, "neighbours": 1, "spins": "parallel", "J_meV": -3.9}, {"pair": "Cr2–Cr2", "distance_Å": 3.65, "neighbours": 1, "spins": "parallel", "J_meV": 12.8}, {"pair": "Cr1–Cr2", "distance_Å": 3.49, "neighbours": 2, "spins": "parallel", "J_meV": 2.4}, {"pair": "Cr1–Cr2", "distance_Å": 3.61, "neighbours": 2, "spins": "parallel", "J_meV": 10.7}, {"pair": "Cr1–Cr1", "distance_Å": 3.54, "neighbours": 1, "spins": "parallel", "J_meV": 7.3}, {"pair": "Cr1–Cr1", "distance_Å": 3.57, "neighbours": 1, "spins": "parallel", "J_meV": 8.5}, {"pair": "Co1–Cr2", "distance_Å": 3.98, "neighbours": 2, "spins": "opposed", "J_meV": -6.2}, {"pair": "Co1–Cr1", "distance_Å": 4.1, "neighbours": 4, "spins": "opposed", "J_meV": -6.8}, {"pair": "Co2–Cr2", "distance_Å": 4.15, "neighbours": 4, "spins": "opposed", "J_meV": -8.7}, {"pair": "Co2–Cr2", "distance_Å": 4.15, "neighbours": 2, "spins": "opposed", "J_meV": -6.4}, {"pair": "Co2–Cr1", "distance_Å": 4.16, "neighbours": 2, "spins": "opposed", "J_meV": -7.9}, {"pair": "Co2–Cr1", "distance_Å": 4.16, "neighbours": 4, "spins": "opposed", "J_meV": -5.5}, {"pair": "Co1–Co2", "distance_Å": 4.47, "neighbours": 2, "spins": "parallel", "J_meV": -4.8}]}, "structure": {"cell": {"a": 7.107, "b": 7.095, "c": 10.038}, "sites": [["Co", "2a", 0, 0, 0], ["Co", "2b", 0, 0.5, 0.2715], ["Cr", "4c", 0.2491, 0, 0.3965], ["Cr", "4d", 0, 0.2427, 0.6426], ["Se", "4c", 0.2608, 0, 0.147], ["S", "4c", 0.2363, 0, 0.6369], ["S", "4d", 0, 0.2312, 0.4031], ["S", "4d", 0, 0.271, 0.8814]], "relaxed_in": "r²SCAN", "starting_structure": "a calculated one from the Alexandria database"}, "ground_state": {"method": "r²SCAN", "program": "dft", "energy_above_hull_meV_per_atom": 10, "magnetic_order": "ferrimagnetic"}, "notes_on_the_results": {"notes": ["In this calculation it is an insulator.", "All of one atom's couplings add up to: Co1 +31.5, Co2 +69.1, Cr1 +75.6, Cr2 +69.1 meV. In such a sum each counts as positive where it favours this order. The model fades them out between 7 and 14 Å, and each sum is of the faded ones, though the chief couplings are given whole. In the model, parallel spins lie 52 meV per spin above this order, with the structure held.", "In the model this order is stable against every small turn, so no spiral, canting or other order lies lower.", "The magnons are from linear spin-wave theory without anisotropy. Their stiffness is the geometric mean of three principal values that run from 230 to 290 meV Å².", "The response is on a k-mesh of 125 points, with a smearing of 0.05 eV.", "For Cr, Mn, Fe and Ni, r²SCAN's couplings are usually too strong (judging by Alaei et al., arXiv:2504.15764). Classical spins order too low, which partly hides that in the temperature."]}, "run_times": {"this_property": ["r²SCAN single point (14 atoms, 72 k-points, spin-polarised, light settings): 28 s on 4 vCPUs (AMD EPYC).", "r²SCAN single point with exchange couplings (14 atoms, 5×5×5 k-mesh, spin-polarised): 31 min on 16 vCPUs (Intel Xeon).", "UppASD, classical Heisenberg Monte Carlo temperature scan with the model's ground state and spin waves (6 spins and 826 couplings per cell, supercells of some thousands of spins): 2.9 min on 2 vCPUs (AMD EPYC).", "Together these used 8.5 vCPU-hours."]}}